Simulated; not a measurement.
{"formula": "CsRbGa2H8", "space_group": "R-3m", "property": "band gap", "method": {"name": "HSE06, without phonons or spin–orbit coupling, but for the values that name the coupling", "program": "dft", "known_error": "In our tests on crystals other than halides to which it gave 4 to 6 eV, HSE06 missed 14 measured band gaps by 0.4 eV on average, nearly always too narrow, and 28 edges of absorption by as much, either way."}, "notes": ["Coordinates of k are in the reciprocal axes of the conventional cell."], "structure": {"cell": {"a": 5.531, "c": 25.544}, "sites": [["Cs", "3a", 0, 0, 0], ["Rb", "3b", 0, 0, 0.5], ["Ga", "6c", 0, 0, 0.2478], ["H", "6c", 0, 0, 0.3102], ["H", "18h", 0.1562, 0.8438, 0.7725]], "relaxed_in": "r²SCAN", "starting_structure": "a calculated one from the Alexandria database"}, "values": {"band_gap_eV": 5.68, "gap_type": "indirect", "valence_top_at": "Γ", "conduction_bottom_at": "zone-boundary point k = (0, 0.5, 1)", "least_direct_gap_eV": 5.96, "least_direct_gap_at": "zone-boundary point k = (0, 0.5, 1)", "band_gap_with_spin_orbit_eV": 5.65}, "ground_state": {"method": "r²SCAN", "program": "dft", "energy_above_hull_meV_per_atom": 10, "band_gap_eV": 5.0, "magnetic_order": "none"}, "notes_on_the_results": {"notes": ["The gap with spin–orbit coupling is HSE06's, less the 0.03 eV that the coupling takes from the gap in r²SCAN on this structure."]}, "run_times": {"this_property": ["HSE06 single point with band energies (12 atoms, 25 k-points, bands at 3 k-points): 10 s on 16 vCPUs (AMD EPYC).", "r²SCAN+SOC single point with band energies (12 atoms, 49 k-points, with a search for the band edges over many further k-points): 6 s on 16 vCPUs (AMD EPYC).", "Together these used 4.3 vCPU-minutes.", "Of these, the runs added for a study of the band edges with spin–orbit coupling (methods run: r²SCAN+SOC) used 96 vCPU-seconds.", "A calculation may also rest on runs that weren't added for it."]}}